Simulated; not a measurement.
{"formula": "Ba2TaO4", "space_group": "I4/mmm", "property": "phonon-limited electrical resistivity", "method": {"name": "Harmonic phonons and their coupling to the electrons by linear response in PBEsol, with spin–orbit coupling, and then the Boltzmann equation, whose result our own script scales to the converged plasma energy", "program": "dft", "known_error": "In our tests on 16 heavy metals it gave 0.6 to 1.3 times the measured resistivities, and typically 0.85 times."}, "notes": ["The mesh of phonons stands for a supercell 11 Å wide. The electrons' smearing of 0.4 eV, with which the phonons were calculated, can hide a weak charge-density wave. For the sums over the Fermi surface, the phonons and their coupling were interpolated onto a much denser mesh.", "The resistivity that is given without an axis is the inverse of the conductivity's mean over directions, the mean free path is a mean too, and the plasma energy a root mean square.", "In our tests on 19 superconductors, which were without spin–orbit coupling, λ in PBEsol missed the value inferred from experiment by a factor of 1.4 on average.", "It's in PBEsol since we don't run r²SCAN's linear response with spin–orbit coupling."], "caution": "Some of these results are doubtful; see the notes after them.", "values": {"resistivity_300K_microohm_cm": 36, "resistivity_by_axis_300K_microohm_cm": {"a": 29, "c": 74}, "resistivity_rise_300K_percent_per_K": 0.42, "resistivity_77K_microohm_cm": 4.1, "resistivity_of_8nm_wire_along_best_of_three_axes_300K_microohm_cm": 48, "current_weighted_mean_free_path_300K_nm": 6.9, "drude_lifetime_300K_fs": 13, "electronic_thermal_conductivity_by_wiedemann_franz_300K_W_per_m_K": 20, "plasma_energy_eV": 3.3, "plasma_energy_by_axis_eV": {"a": 3.6, "c": 2.4}, "root_mean_square_fermi_speed_1e6_m_per_s": 0.48, "states_of_both_spins_at_fermi_level_per_eV_per_atom": 0.28, "electron_phonon_coupling_lambda": 0.37, "transport_electron_phonon_coupling": 0.38, "phonon_energy_below_which_half_of_the_transport_coupling_lies_meV": 27, "phonon_energy_below_which_half_of_the_resistivity_at_77K_lies_meV": 13}, "structure": {"cell": {"a": 4.086, "c": 13.428}, "sites": [["Ba", "4e", 0, 0, 0.3507], ["Ta", "2a", 0, 0, 0], ["O", "4c", 0, 0.5, 0], ["O", "4e", 0, 0, 0.1507]], "relaxed_in": "r²SCAN", "starting_structure": "a calculated one from the Alexandria database"}, "ground_state": {"method": "r²SCAN", "program": "dft", "energy_above_hull_meV_per_atom": 37, "magnetic_order": "none"}, "notes_on_the_results": {"notes": ["The values aren't for the structure given, but for the one to which it relaxes again in PBEsol without spin–orbit coupling, where its volume is 2.2% smaller.", "In μΩ cm, the resistivity is 1207 times the transport coupling, λ_tr, over the square of the plasma energy in eV, times 0.86 for how fully 300 K excites the phonons, and times 0.96 for the rest: the current favours the states that scatter least, and the bands change within kT of the Fermi level. The rise with temperature and the value at 77 K are by Ziman's formula, which at 77 K lay 10 to 80% above the full Boltzmann equation in our tests.", "The wire is a square one along a, the best of three directions at right angles, whose walls scatter every electron diffusely. Wires in other directions may differ: in our two tests on cubic metals, they gave up to 7% more in NiAl, and about twice as much in ReO₃.", "The mean free path isn't scaled to the converged plasma energy, and its convergence with the mesh for the Fermi surface wasn't checked. With an eighth of the points on the mesh for the Fermi surface, the resistivity comes out within 1%, and the wire's differs by under 1%. The full mesh's density of states is within 3% of the converged one. The phonons' own mesh wasn't refined. At q = (0.5, 0, 0.5) in the reciprocal axes of the cell that is given, where a distortion would double the primitive cell, the phonons are merely interpolated, so an instability there could be missed."]}, "run_times": {"this_property": ["PBEsol single point, 2 runs (7 atoms): 6 s (100 k-points) and 10 s (800 k-points) on 4 vCPUs (AMD EPYC).", "PBEsol relaxation (7 atoms, 400 k-points, 5 steps): 10 s on 4 vCPUs (AMD EPYC).", "PBEsol+SOC DFPT electron–phonon coupling with its ground state, Boltzmann resistivity and Eliashberg equations (7 atoms, 432 k-points, 16-point q-mesh, 8,192-point fine k- and q-mesh): 2.9 h on 60 vCPUs (Intel Xeon).", "Together these used 177 vCPU-hours."]}}